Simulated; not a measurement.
{"material": "amorphous Al₅₂Ti₂₆Zr₁₃Bi₉ oxide", "nominal_atomic_percent": {"Al": 19.29, "Bi": 3.34, "O": 62.89, "Ti": 9.65, "Zr": 4.82}, "how_its_cells_were_made": "The learned potential PET-MAD-S 1.6 cooled 6 melts of about 100 atoms (starting temperature 3300 to 3800 K) at 72 to 83 K/ps, with its pressure corrected to DFT's, to 45% of their starting temperature, and then to 300 K in a few ps. VASP, in r²SCAN+rVV10 without spin, then relaxed each glass's atoms and volume at 0 K. Springs kept the hot anions from pairing. So fast a quench leaves more disorder than a real glass has, and the composition may really crystallise or unmix.", "cell": "Number 6 of 6. One cell's values scatter about the glass's.", "atoms_in_the_cell": {"Al": 19, "Bi": 3, "O": 61, "Ti": 9, "Zr": 5}, "structure": {"method": "A learned potential's quench, last relaxed in r²SCAN+rVV10 by our DFT code.", "cubic_cell_side_angstrom": 10.439, "positions_angstrom": {"Al": [[10.01, 2.22, 7.49], [1.9, 6.14, 10.37], [5.35, 1.92, 1.45], [8.02, 6.67, 5.95], [0.49, 7.77, 8.15], [2.63, 5.59, 7.56], [2.86, 5.37, 4.53], [1.64, 3.64, 1.97], [5.09, 5.03, 2.92], [5.08, 10.2, 6.39], [7.67, 6.92, 2.59], [2.5, 0.24, 2.46], [6.77, 9.35, 1.35], [3.7, 2.53, 3.32], [4.41, 8.28, 3.54], [0.4, 6.0, 2.73], [9.81, 9.71, 6.37], [2.99, 9.13, 10.1], [1.62, 8.55, 4.25]], "Bi": [[9.2, 5.18, 9.35], [10.36, 9.21, 1.47], [10.3, 1.63, 3.78]], "O": [[0.42, 6.83, 9.7], [10.36, 3.69, 2.54], [1.14, 6.4, 7.17], [8.28, 8.95, 2.56], [0.13, 2.84, 5.78], [10.22, 4.01, 7.97], [3.7, 2.18, 5.01], [5.11, 1.4, 7.47], [8.08, 3.16, 0.68], [2.62, 2.24, 7.93], [4.93, 9.1, 0.23], [8.8, 0.26, 5.16], [2.7, 4.5, 6.17], [7.63, 9.6, 10.05], [9.7, 1.72, 9.22], [6.8, 5.32, 2.59], [1.84, 8.91, 8.6], [2.19, 2.96, 0.43], [3.14, 4.28, 3.06], [6.56, 0.74, 1.07], [5.82, 9.2, 2.92], [6.08, 3.07, 5.96], [3.5, 0.14, 9.15], [4.77, 5.35, 4.68], [9.67, 9.04, 8.09], [0.45, 0.65, 7.07], [4.96, 5.4, 10.32], [7.99, 2.57, 3.77], [2.05, 9.9, 0.93], [0.63, 8.72, 5.69], [1.09, 5.4, 4.25], [8.14, 8.51, 6.22], [6.31, 7.16, 9.23], [6.81, 7.53, 1.18], [5.3, 3.24, 2.61], [3.1, 7.18, 4.71], [3.3, 10.17, 6.42], [2.49, 4.93, 9.18], [0.82, 7.67, 2.9], [8.22, 2.24, 6.94], [4.71, 3.91, 8.03], [7.14, 4.45, 8.58], [6.2, 0.46, 5.18], [4.11, 6.54, 7.52], [9.5, 0.85, 1.49], [1.95, 2.03, 2.89], [6.02, 9.52, 7.78], [7.36, 7.2, 4.31], [8.92, 5.33, 5.33], [4.08, 1.09, 2.31], [7.07, 1.63, 9.09], [3.13, 7.38, 0.02], [4.76, 2.27, 10.25], [0.82, 10.13, 3.23], [8.82, 6.62, 7.82], [3.08, 9.37, 3.54], [5.25, 8.54, 5.31], [9.16, 6.02, 2.23], [1.42, 5.37, 1.4], [6.44, 6.3, 6.71], [4.56, 6.77, 2.39]], "Ti": [[8.52, 1.43, 0.05], [4.91, 6.79, 5.86], [5.66, 5.6, 8.58], [7.36, 1.91, 5.32], [2.19, 0.13, 7.71], [3.25, 3.12, 9.5], [5.07, 7.13, 0.54], [3.96, 2.78, 6.62], [6.58, 2.83, 7.83]], "Zr": [[5.54, 0.31, 9.43], [7.69, 8.46, 8.37], [7.33, 9.27, 4.39], [0.19, 4.81, 6.02], [8.33, 4.01, 2.4]]}}, "density": {"method": "The volume that VASP's r²SCAN+rVV10 gave after the learned potential's quench.", "known_error": "It was 4% from the measured density (root mean square) in 45 oxide glasses and dense films.", "g_per_cm3": 4.38}, "thermal_conductivity": {"method": "Calculated by the harmonic theory of Allen and Feldman, in r²SCAN+rVV10 without spin, by our plane-wave PAW DFT code. That relaxed the cell's atoms again at its volume, to 0.003 eV/Å, and found its force constants by perturbation theory, at 500 eV and Γ. They were interpolated to 4×4×4 wavevectors, with the long-ranged forces of the Born charges. A mode's diffusivity sums its couplings to the others by the heat flux, and we gave that sum's delta function a Gaussian's standard deviation of 1.4 meV, which is four spacings of the lower half of the modes. The modes have Bose–Einstein statistics, and the structure is frozen at every temperature. Anharmonicity, the long free paths of sound waves, any electrons' heat and a film's interfaces are left out.", "known_error": "It usually reads low, and it failed its check on films. For about 55 bulk oxide glasses at room temperature, it gave a median 0.8 of the measured value, and 0.65 to 1.1 for eight in ten. About a quarter of those were measured as diffusivities, which we multiplied by our own heat capacities. For 19 oxide and nitride films the median was 0.8 too, but that range was 0.5 to 1.6, and it predicted the changes between one laboratory's films no better than assuming none. In–Zn and In–Ga–Zn oxides read 0.45 to 0.75, and no oxide of Hf or Zr could be checked. Other temperatures are nearly unchecked, and the cold values can be much lower still, as Si₃N₄'s was at 100 K.", "at_300_k_w_per_m_k": 1.06, "along_x_y_and_z_at_300_k_w_per_m_k": [0.967, 1.12, 1.09], "by_temperature_w_per_m_k": {"100 K": 0.436, "150 K": 0.664, "200 K": 0.838, "250 K": 0.965, "300 K": 1.06, "400 K": 1.18, "500 K": 1.24, "600 K": 1.29}}, "dielectric_response": {"method": "Perturbation theory in r²SCAN+rVV10 by our DFT code, on a shifted 2×2×2 mesh, with the ions' part from the harmonic modes at Γ. One soft mode can dominate that part in a cell.", "known_error": "These weren't themselves checked against measurements. In 356 oxide cells both constants were a median 2% above those of a method in VASP, whose static constant erred by about 25% against measured oxides. That one was 1.6 to 1.8 times too high for five of nine films with much La or Zr, and only 0.4 to 0.6 of the four highest measured constants, those of Nb₂O₅, SrTa₂O₆, LaLuO₃ and a bismuth borate.", "electronic_dielectric_constant": 3.95, "static_dielectric_constant": 16.4, "mean_born_charges_e": {"Al": 3.04, "Bi": 4.17, "O": -2.2, "Ti": 4.46, "Zr": 4.78}}, "run_times": ["r²SCAN+rVV10 relaxation, perturbation theory with a field and Allen–Feldman sums in our DFT code (97 atoms): 403 s on 16 vCPUs (AMD EPYC)."]}